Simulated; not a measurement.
{"formula": "BaCoRuP2", "space_group": "I-4m2", "property": "electric field gradients and quadrupole couplings", "method": {"name": "r²SCAN", "program": "dft", "known_error": "In our tests on 74 crystals, 83 quadrupole couplings of various elements lay typically 10% from the measured ones, and within 25% four times in five, though small ones can be far off."}, "notes": ["The gradients are for atoms at rest. Vzz is the tensor's principal value of largest size. A coupling is the size of eQVzz/h, for the isotope's tabulated quadrupole moment Q (Stone, IAEA, INDC(NDS)-0833, 2021).", "The remaining notes are on the crystal's structure and ground state.", "r²SCAN puts the magnetic metals Cr, Fe and Co too low in energy beside many of their compounds, so one that has been made can seem unstable, most of all where that element is among its competing phases."], "caution": "Some of these results are doubtful; see the notes after them.", "structure": {"cell": {"a": 3.857, "c": 12.657}, "sites": [["Ba", "2a", 0, 0, 0], ["Co", "2c", 0, 0.5, 0.25], ["Ru", "2d", 0, 0.5, 0.75], ["P", "4e", 0, 0, 0.3436]], "relaxed_in": "r²SCAN", "starting_structure": "a calculated one, made by putting other elements into a structure from the Materials Project or the Crystallography Open Database and relaxing it with the learned potential PET-OMat"}, "values": {"sites": {"Ba": {"Vzz_1e21_V_per_m2": -11.3, "asymmetry": 0.0, "isotope": "137Ba", "quadrupole_coupling_size_MHz": 64.7, "highest_NQR_line_MHz": 32.3}, "Co": {"Vzz_1e21_V_per_m2": -1.55, "asymmetry": 0.0, "Vzz_axis": "along c", "isotope": "59Co", "quadrupole_coupling_size_MHz": 15.7, "highest_NQR_line_MHz": 3.37}, "Ru": {"Vzz_1e21_V_per_m2": 2.66, "asymmetry": 0.0, "isotope": "101Ru", "quadrupole_coupling_size_MHz": 29.6, "highest_NQR_line_MHz": 8.89}, "P": {"Vzz_1e21_V_per_m2": -1.6, "asymmetry": 0.89}}}, "ground_state": {"method": "r²SCAN", "program": "dft", "energy_above_hull_meV_per_atom": 6, "magnetic_order": "none"}, "notes_on_the_results": {"notes": ["By Löwdin's projections, Co's d orbitals hold 8.00 electrons, and dxy + dx²−y² − (dxz + dyz)/2 − dz² is −0.23, with z along the axis of Vzz. These counts move charge from anions to cations, so they compare only between sites with like neighbours, and to about 0.03 electron. A positive imbalance makes Vzz more positive, but uneven p orbitals, which aren't counted, often outweigh it.", "At Ba, Ru and P, a coarser mesh of k-points may change the gradient by up to a quarter, or by 0.04 × 10²¹ V/m² where it is small.", "Where the asymmetry is near 1, Vzz's sign and axis say little."]}, "run_times": {"this_property": ["r²SCAN single point with electric field gradients, 2 runs (5 atoms): 27 s (1,944 k-points) and 47 s (3,969 k-points) on 4 vCPUs (AMD EPYC).", "r²SCAN single point (5 atoms, 972 k-points): 19 s on 4 vCPUs (AMD EPYC).", "Together these used 6.2 vCPU-minutes."]}}